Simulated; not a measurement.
{"formula": "HgZnS2", "space_group": "Cm", "property": "effective masses", "method": {"name": "r²SCAN without spin–orbit coupling or phonons, as the bare bands' conductivity masses, averaged over each edge's carriers at 300 K", "program": "The DFT code and BoltzTraP2 26.3.1"}, "notes": ["A carrier's mass is the harmonic mean over directions.", "The distance to the next band is the least at one k-point, among the states within 0.1 eV of the edge."], "caution": "Some of these results are doubtful; see the notes after them.", "values": {"electron_mass_mₑ": 0.13, "electron_masses_by_direction_mₑ": {"at 25° from c": 0.12, "along b": 0.12, "at 25° from the normal to the bc plane": 0.13}, "electron_density_of_states_mass_mₑ": 0.12, "effective_density_of_conduction_states_at_300_K_per_cm3": 1e+18, "conduction_bottom_at": "Γ", "distance_to_the_next_conduction_band_eV": 1.42, "hole_mass_mₑ": 0.57, "hole_masses_by_direction_mₑ": {"along b": 0.27, "at 21° from the normal to the ab plane": 0.88, "at 21° from a": 2.5}, "hole_density_of_states_mass_mₑ": 0.89, "effective_density_of_valence_states_at_300_K_per_cm3": 2.1e+19, "valence_top_at": "Γ", "distance_to_the_next_valence_band_eV": 0.02}, "structure": {"cell": {"a": 13.21, "b": 3.96, "c": 6.98, "beta": 99.4}, "sites": [["Hg", "2a", 0, 0, 0], ["Hg", "2a", 0.2428, 0, 0.7271], ["Zn", "2a", 0.4916, 0, 0.4785], ["Zn", "2a", 0.7483, 0, 0.2392], ["S", "2a", 0.1968, 0, 0.0686], ["S", "2a", 0.4386, 0, 0.7799], ["S", "2a", 0.6703, 0, 0.5165], ["S", "2a", 0.9279, 0, 0.317]], "relaxed_in": "r²SCAN", "starting_structure": "a calculated one from the Alexandria database"}, "ground_state": {"method": "r²SCAN", "program": "dft", "energy_above_hull_meV_per_atom": 29, "magnetic_order": "none"}, "notes_on_the_results": {"notes": ["The gap of these bands, 0.90 eV, is well under HSE06's with spin–orbit coupling, 1.52, so a light band's mass is probably too light.", "The remaining notes are on the crystal's structure and ground state.", "Without spin–orbit coupling, a narrow gap in r²SCAN of a compound of Sb, Te, Hg or Tl can be too wide as well as too narrow."], "on_the_method": {"known_error": "These bands' gap is far from HSE06's, which our tests don't cover, and a light band's mass can then be off by a factor of two or more."}}, "run_times": {"this_property": ["r²SCAN single point with band energies (8 atoms, 128 k-points, bands at 91 k-points): 25 s on 4 vCPUs (AMD EPYC).", "r²SCAN single point with band energies, 4 runs (8 atoms, 128 k-points): from 11 s (bands at 320 k-points) to 13 s (bands at 268 k-points) on 16 vCPUs, summing to 47 s.", "BoltzTraP2, band interpolation and Boltzmann transport (8 atoms, 4 bands, 613 irreducible k-points): 7 s on 4 vCPUs (Intel Xeon).", "Together these used 15 vCPU-minutes."]}}